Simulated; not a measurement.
{"formula": "C16H15FO4", "space_group": "P-1", "property": "orbital make-up of the electronic states", "method": {"name": "r²SCAN+rVV10, with Löwdin's projections of the states", "program": "our DFT code", "known_error": "In our tests on 61 crystals, our DFT code and VASP agreed within 0.05 eV on a centre and 1 point on a share nine times in ten, but another choice of orbitals often changes a share by 10 to 60% of itself, and typically moves a centre by 0.1 eV, or by 0.3 for an early metal's d and 0.7 for a metal's p."}, "notes": ["Our DFT code projects the states on free atoms' orbitals, made orthogonal by Löwdin's method, and our own script averages over energy, so counts and shares are approximate.", "A shell's centre is the mean energy of the middle 80% of its filled states, over all its element's atoms, and its marks are the means around their 10% and 90% points. Its count includes its share of the bonds, so a formally empty shell has one too.", "What a shell has below the lowest energy that is counted, as in the 2s bands of N, O and F, is left out, so its count can be short.", "Energies are from the valence-band top, and states are counted down to −12 eV. A shell may have gaps between its marks, so its centre is a mean and needn't be a level. Weight in a distant band can pull a mark far out, and the centre too.", "The shares of the highest filled and the lowest empty state are means over any states that are degenerate with them. Those within 0.3 eV can differ, since a flatter band nearby can outweigh that state.", "The rest of the states lies in shells that aren't named, such as most elements' outer s, or in no orbital, as between the atoms.", "The remaining notes are on the crystal's structure and ground state.", "In a crystal of molecules, the gap in r²SCAN+rVV10 was typically 35 to 45% narrower than by G₀W₀ in our tests."], "structure": {"cell": {"a": 5.535, "b": 10.033, "c": 11.699, "alpha": 101.52, "beta": 89.64, "gamma": 90.93}, "sites": [["C", "2i", 0.0061, 0.2643, 0.048], ["C", "2i", 0.0229, 0.7996, 0.3139], ["C", "2i", 0.0118, 0.1795, 0.1302], ["C", "2i", 0.0422, 0.6461, 0.2717], ["C", "2i", 0.0345, 0.4301, 0.6331], ["C", "2i", 0.1737, 0.9241, 0.8734], ["C", "2i", 0.1833, 0.3632, 0.0477], ["C", "2i", 0.2059, 0.1931, 0.2087], ["C", "2i", 0.2119, 0.9286, 0.6601], ["C", "2i", 0.2296, 0.1611, 0.6419], ["C", "2i", 0.2494, 0.9842, 0.7851], ["C", "2i", 0.2901, 0.3915, 0.5906], ["C", "2i", 0.3134, 0.2378, 0.5499], ["C", "2i", 0.3697, 0.373, 0.1273], ["C", "2i", 0.3865, 0.2897, 0.2081], ["C", "2i", 0.4075, 0.1062, 0.8131], ["H", "2i", 0.075, 0.8532, 0.2446], ["H", "2i", 0.0907, 0.5963, 0.4404], ["H", "2i", 0.0247, 0.5401, 0.6653], ["H", "2i", 0.0728, 0.3865, 0.8048], ["H", "2i", 0.1411, 0.7473, 0.0142], ["H", "2i", 0.1445, 0.8341, 0.3875], ["H", "2i", 0.1828, 0.4306, 0.9863], ["H", "2i", 0.2282, 0.6237, 0.2437], ["H", "2i", 0.219, 0.1242, 0.2688], ["H", "2i", 0.1969, 0.2033, 0.4744], ["H", "2i", 0.2577, 0.9618, 0.9578], ["H", "2i", 0.339, 0.4403, 0.518], ["H", "2i", 0.4196, 0.4279, 0.6606], ["H", "2i", 0.4988, 0.2095, 0.525], ["H", "2i", 0.5392, 0.2993, 0.2669], ["O", "2i", 0.1865, 0.8088, 0.6173], ["O", "2i", 0.2365, 0.0185, 0.5889], ["O", "2i", 0.4054, 0.1886, 0.735], ["O", "2i", 0.4616, 0.8658, 0.1026], ["F", "2i", 0.4551, 0.533, 0.8747]], "relaxed_in": "r²SCAN+rVV10", "starting_structure": "a measured one from the Crystallography Open Database"}, "values": {"filled_shells": {"C 2p": {"electrons_per_atom": 2.7, "centre_eV": -4.69, "lower_mark_eV": -9.5, "upper_mark_eV": -1.2}, "H 1s": {"electrons_per_atom": 0.7, "centre_eV": -4.82, "lower_mark_eV": -9.5, "upper_mark_eV": -1.7}, "O 2p": {"electrons_per_atom": 4.5, "centre_eV": -3.84, "lower_mark_eV": -8.7, "upper_mark_eV": -1.0}, "F 2p": {"electrons_per_atom": 5.3, "centre_eV": -5.75, "lower_mark_eV": -9.0, "upper_mark_eV": -3.0}}, "shares_within_0.3_eV_of_the_valence_band_top_percent": {"C 2p": 79, "O 2p": 13, "F 2p": 5, "H 1s": 1, "the rest": 1}, "shares_within_0.3_eV_of_the_conduction_band_bottom_percent": {"C 2p": 81, "O 2p": 14, "F 2p": 1, "the rest": 3}, "shares_of_the_highest_filled_state_percent": {"C 2p": 79, "O 2p": 13, "F 2p": 5, "H 1s": 2, "the rest": 1}, "shares_of_the_lowest_empty_state_percent": {"C 2p": 82, "O 2p": 14, "F 2p": 1, "the rest": 3}}, "ground_state": {"method": "r²SCAN+rVV10", "program": "our DFT code", "energy_above_hull_meV_per_atom": 205, "magnetic_order": "none"}, "notes_on_the_results": {"notes": ["The remaining notes are on the crystal's structure and ground state.", "Its volume ends 7% smaller than in the measured structure from which it began. The calculation leaves out thermal and zero-point expansion."]}, "run_times": {"this_property": ["Our DFT code, r²SCAN+rVV10 single point with density of states (72 atoms, 45 k-points, 300-point k-mesh for the density of states): 4.3 min on 16 vCPUs (Intel Xeon)."]}}